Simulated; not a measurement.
{"material": "amorphous HfAl₂O₅", "defect": "C in place of Al", "method": "These results are calculated by density functional theory, in the hybrid HSE06 unless a key names another functional. The film is modelled by 6 periodic cells, with no surface, which were chosen from 8 for a low energy and a wide gap. First the learned potential PET-MAD-S 1.6 quenched them from the melt at about 70 K/ps, with springs to keep hot anions from pairing. r²SCAN then aged each by keeping whichever of over 100 local disturbances lowered it, and r²SCAN+rVV10 relaxed it to zero stress. Plain r²SCAN then relaxed its atoms once more. Each site is a random Al atom of a cell. The film only relaxes about the defect, and isn't melted or annealed with it, so an impurity that was there during growth may be bonded otherwise. Our plane-wave PAW DFT code relaxed each charge at fixed volume and spin, first in r²SCAN (500 eV) from distorted starts and from the neighbouring charges' structures, and then in HSE06 (450 eV) from the best of those, at the k-point (¼, ¼, ¼), with Γ too for the band edges. Spin–orbit coupling and zero-point motion are left out. Charged cells have Kumagai and Oba's correction, and vertical levels that of Gake et al., both in our own code, with the film's dielectric constants from perturbation theory in r²SCAN, at Γ in one to three of its cells.", "known_error": "In our tests, mostly on vacancies, H and main-group guests in oxides and nitrides, a site's thermodynamic level in HSE06 moved by 0.05 eV in VASP at the same structures (root mean square), by 0.2 in a cell four times as large, and by 0.2 with 60% more starts, which moved a mean of six sites by 0.1. Most hardly moved, and a few by 1 eV or more. Those starts moved HSE06's vertical levels by 0.4 eV, and formation energies in both HSE06 and r²SCAN by 0.2, apart from two sites in Si₃N₄. Where we compared them, HSE06's gaps of such cells lay from about 1.5 eV under measured ones (SiO₂ and AlN) to about 1 over (Nb₂O₅), so whether a level near an edge is in a real film's gap isn't settled.", "check_against_measurements": "In HSE06, eleven vertical levels in amorphous oxides were 0.9 eV from measured absorption, photoemission and detrapping energies (root mean square), which misses our bar of 0.6, though an absorption also has the attraction that these leave out. The error in a change was 1.2 eV, against 2.1 for predicting none. HSE06's thermodynamic levels in two silicate glasses failed against redox potentials in melts: under 80% of pairs were in order, and changes were worse than predicting none. A melt compensates each charge and these cells don't, and the errors follow the defect's charge, by about 1 eV for each unit.", "definitions": "A level is the Fermi level at which two relaxed charges are equal in energy, whatever barrier lies between them. A vertical level keeps the atoms of its first charge, and has no attraction between electron and hole. Each method's edges are its own highest filled and lowest empty levels of the same cell with nothing added. They can be tail states, and they and the film's own traps can lie on the miscoordinated atoms that a fast quench leaves. U is the level at which a charge gains an electron less that at which it loses one. It is given only at sites where every carrier is on or beside the defect, and the spin on the C changes in both steps with no bond between anions made or broken, so its mean needn't be the difference of the mean levels. A carrier counts as spread if under about half of it lies in a sphere of 15 atoms' volume. So small a cell can't hold a shallow, hydrogen-like state. A state with no unpaired electron is spin-restricted. Each method has its own state of each charge, which is the lowest that it found, except that one with a spread carrier has to be 0.7 eV lower to count, and one with a carrier trapped elsewhere 0.5 eV. Charges that weren't tried can be lower, as the film itself can trap further carriers. A bond is any contact within 0.45 Å of the covalent radii's sum that no third atom bridges at over 80°. Formation energies have the Fermi level at the method's own valence edge, and exchange atoms with graphite and fcc Al. They leave out what the glass itself gained, where undoing the defect shows a gain. If the C held all the change, its formal valence would be the charge plus 3. An atom's spin or share is that in its Voronoi cell.", "charges_tried": ["+1", "0", "−1"], "site": "1 of 6", "place_angstrom": [3.54, 5.79, 11.49], "bonds_of_the_Al_that_was_there_in_r2scan": "O at 1.80, O at 1.84, O at 1.90, O at 1.91, O at 1.96 Å", "the_host_cells_atoms_by_number_of_bonds_in_r2scan": {"Al": {"4": 7, "5": 19, "6": 2}, "Hf": {"5": 1, "6": 4, "7": 8, "8": 1}, "O": {"2": 2, "3": 48, "4": 20}}, "structure_before_relaxing_made_from_the_r2scan_host": {"lattice_angstrom": [[10.701, 0.429, -0.087], [0.432, 10.55, 0.058], [-0.091, 0.06, 11.03]], "positions_angstrom": {"Al1": [8.18, 1.33, 3.96], "Al2": [1.84, 8.14, 5.42], "Al3": [6.03, 7.65, 1.26], "Al4": [7.5, 6.1, 3.25], "Al5": [4.05, 1.26, 1.24], "Al6": [1.04, 1.0, 4.58], "Al7": [5.02, 3.07, 10.17], "Al8": [5.67, 1.06, 7.17], "Al9": [9.41, 4.62, 0.32], "Al10": [4.93, 4.91, 3.36], "Al11": [7.87, 7.43, 9.69], "Al12": [9.04, 1.75, 6.68], "Al13": [6.92, 3.25, 7.72], "Al14": [5.75, 8.58, 8.24], "Al15": [3.57, 0.97, 8.9], "Al16": [7.53, 7.32, 6.59], "Al17": [1.52, 2.68, 6.97], "Al18": [4.56, 9.72, 5.93], "Al19": [3.55, 9.8, 3.42], "Al20": [8.38, 9.15, 2.15], "Al21": [6.75, 5.09, 10.49], "Al22": [5.56, 7.41, 4.66], "Al23": [1.27, 4.99, 5.55], "Al24": [7.17, 3.0, 2.05], "Al25": [10.53, 2.21, 2.16], "Al26": [9.54, 9.46, 4.95], "Al27": [5.02, 1.67, 4.08], "Hf28": [1.59, 10.29, 7.63], "Hf29": [3.28, 8.94, -0.15], "Hf30": [6.68, 10.73, 10.71], "Hf31": [8.6, 4.65, 5.59], "Hf32": [10.26, 10.85, 10.45], "Hf33": [10.01, 4.77, 8.39], "Hf34": [0.98, 8.99, 2.26], "Hf35": [10.34, 6.63, 2.71], "Hf36": [1.98, 3.88, 2.41], "Hf37": [4.54, 4.37, 6.23], "Hf38": [2.85, 7.07, 8.22], "Hf39": [10.35, 7.93, 7.48], "Hf40": [1.39, 2.87, 10.62], "Hf41": [0.49, 6.99, 10.68], "O42": [7.77, 4.12, 0.75], "O43": [2.21, -0.12, 9.38], "O44": [5.91, 6.91, 2.87], "O45": [2.28, 8.47, 3.8], "O46": [3.92, 5.57, 7.66], "O47": [8.78, 2.19, 2.43], "O48": [4.36, 7.45, 0.81], "O49": [1.09, 3.23, 8.57], "O50": [11.25, 6.41, 8.71], "O51": [6.91, 9.18, 9.52], "O52": [6.84, 9.27, 1.28], "O53": [7.34, 1.5, 7.35], "O54": [7.25, 6.62, 4.98], "O55": [9.96, 6.26, 0.68], "O56": [0.4, 1.39, 6.24], "O57": [4.9, 4.82, 10.82], "O58": [1.22, 8.4, 8.51], "O59": [2.63, 2.28, 1.32], "O60": [0.47, 9.01, 6.15], "O61": [5.11, 2.75, 7.21], "O62": [5.61, 2.14, 0.77], "O63": [2.95, 10.68, 4.95], "O64": [8.56, 2.8, 5.08], "O65": [6.7, 4.52, 6.45], "O66": [4.15, 0.7, 2.89], "O67": [4.6, 5.9, 4.83], "O68": [1.1, 2.42, 3.57], "O69": [1.18, 7.02, 1.69], "O70": [2.02, 4.62, 0.33], "O71": [8.42, 10.05, 3.61], "O72": [3.07, 8.68, 6.64], "O73": [6.48, 3.74, 9.33], "O74": [4.26, 8.16, 9.1], "O75": [5.04, 10.22, 7.71], "O76": [9.79, 9.53, 1.17], "O77": [8.03, 0.95, 10.65], "O78": [5.19, 0.65, 5.5], "O79": [3.66, 5.06, 2.17], "O80": [6.91, 6.78, 0.01], "O81": [4.58, 10.53, 11.15], "O82": [8.78, 3.42, 7.53], "O83": [1.17, 5.21, 3.82], "O84": [10.11, 3.74, 10.13], "O85": [3.32, 2.5, 9.88], "O86": [9.06, 6.25, 7.04], "O87": [5.36, 1.34, 9.22], "O88": [10.69, 4.52, 6.23], "O89": [0.11, 0.19, 3.27], "O90": [10.96, 1.52, 0.46], "O91": [6.58, 1.87, 3.36], "O92": [1.4, 6.61, 6.29], "O93": [8.47, 5.59, 9.7], "O94": [8.94, 0.54, 5.42], "O95": [8.76, 8.59, 6.32], "O96": [2.52, 6.86, 10.29], "O97": [2.85, 9.69, 1.76], "O98": [2.57, 1.3, 7.43], "O99": [10.47, 8.35, 3.78], "O100": [6.9, 7.16, 8.23], "O101": [4.43, 3.36, 4.22], "O102": [6.62, 4.52, 2.99], "O103": [9.51, 8.24, 9.44], "O104": [2.5, 3.84, 6.05], "O105": [8.4, 7.4, 2.43], "O106": [5.84, 8.25, 6.37], "O107": [10.1, 0.73, 8.36], "O108": [1.08, 8.97, 11.05], "O109": [10.76, 3.94, 1.51], "O110": [9.09, 5.32, 3.73], "O111": [4.79, 8.92, 4.29], "C112": [3.54, 5.79, 11.49]}}, "gap_in_hse06_ev": 5.98, "gap_in_r2scan_ev": 4.72, "levels": [{"charges": "+1/0", "above_valence_edge_in_hse06_ev": 4.92, "below_conduction_edge_in_hse06_ev": 1.06, "above_valence_edge_in_r2scan_ev": 3.92}, {"charges": "0/−1", "above_valence_edge_in_hse06_ev": 2.86, "below_conduction_edge_in_hse06_ev": 3.12, "above_valence_edge_in_r2scan_ev": 1.98}, {"charges": "+1/−1", "above_valence_edge_in_hse06_ev": 3.89, "below_conduction_edge_in_hse06_ev": 2.09, "above_valence_edge_in_r2scan_ev": 2.95}], "vertical_levels": [{"from_charge": "0", "to_charge": "+1", "above_valence_edge_in_hse06_ev": 2.46, "below_conduction_edge_in_hse06_ev": 3.52}, {"from_charge": "−1", "to_charge": "0", "above_valence_edge_in_hse06_ev": 0.13, "below_conduction_edge_in_hse06_ev": 5.85}], "u_by_charge_in_hse06_ev": {"0": -2.07}, "gained_by_the_glass_itself_in_r2scan_ev": 0.03, "states_in_hse06": [{"charge": "+1", "unpaired_electrons": 0, "lowest_of_the_charges_tried_at_fermi_levels": "below 3.89 eV", "formation_energy_in_r2scan_ev": 4.8, "correction_included_in_hse06_ev": 0.1, "bonds_of_the_added_C": "O at 1.25, O at 1.28, O at 1.31 Å", "unpaired_electrons_tried_in_either_method": [0], "starts": {"HSE06": 1, "r²SCAN": 10}, "largest_force_ev_per_angstrom": 0.026, "relaxed_positions_of_atoms_that_moved_over_0.15_angstrom": {"Al1": [8.09, 1.41, 4.07], "Al2": [1.59, 8.16, 5.31], "Al5": [3.92, 1.01, 1.14], "Al7": [4.96, 2.96, 10.06], "Al8": [5.51, 1.19, 7.13], "Al9": [9.67, 4.53, 0.32], "Al10": [4.93, 4.81, 3.17], "Al11": [7.77, 7.62, 9.82], "Al12": [8.88, 1.57, 7.06], "Al14": [5.67, 8.45, 8.15], "Al15": [3.48, 0.89, 9.15], "Al16": [7.35, 6.82, 6.73], "Al17": [2.01, 2.52, 6.98], "Al18": [4.33, 10.07, 5.87], "Al19": [3.69, 9.66, 3.36], "Al21": [7.16, 5.05, 10.47], "Al23": [1.42, 4.96, 5.53], "Al24": [7.46, 3.17, 2.24], "Al26": [9.42, 9.52, 5.11], "Al27": [4.96, 1.67, 3.79], "Hf29": [3.26, 8.76, -0.15], "Hf32": [10.19, 10.71, 10.42], "Hf33": [10.19, 4.72, 8.28], "Hf36": [2.11, 3.65, 2.52], "Hf37": [4.69, 4.84, 6.53], "Hf38": [2.64, 7.15, 8.19], "Hf39": [10.11, 7.99, 7.56], "Hf40": [1.34, 2.39, 10.49], "O42": [8.01, 4.02, 0.75], "O43": [1.7, 0.43, 9.51], "O44": [6.0, 7.05, 2.91], "O46": [3.79, 5.59, 8.02], "O47": [8.91, 2.24, 2.63], "O48": [4.49, 7.81, 0.88], "O49": [1.18, 3.08, 8.4], "O51": [6.7, 9.12, 9.6], "O53": [7.19, 1.58, 7.46], "O55": [10.14, 6.15, 0.76], "O56": [0.78, 1.34, 6.25], "O57": [4.52, 4.6, 10.96], "O58": [1.05, 8.51, 8.57], "O59": [2.54, 2.06, 1.24], "O60": [0.28, 8.99, 6.26], "O61": [5.2, 3.04, 7.16], "O62": [5.4, 1.91, 0.52], "O63": [3.11, 10.79, 4.68], "O64": [8.05, 2.97, 5.0], "O65": [6.84, 4.9, 6.76], "O66": [4.39, 0.43, 2.69], "O67": [4.59, 5.7, 4.65], "O70": [2.39, 4.45, 0.37], "O72": [2.8, 8.94, 6.58], "O73": [6.4, 3.84, 9.43], "O74": [4.03, 8.46, 8.94], "O75": [5.5, 9.95, 7.24], "O77": [7.98, 0.89, 10.52], "O78": [5.0, 1.04, 5.41], "O79": [3.74, 5.2, 1.86], "O80": [6.97, 6.66, 0.1], "O81": [4.38, 10.53, 10.78], "O83": [1.32, 5.15, 3.77], "O84": [10.27, 3.69, 10.04], "O87": [5.25, 1.29, 9.02], "O88": [10.71, 4.59, 6.09], "O90": [10.81, 1.39, 0.49], "O91": [6.57, 1.94, 3.18], "O93": [8.68, 5.54, 9.72], "O94": [8.94, 0.72, 5.53], "O95": [8.56, 8.54, 6.39], "O96": [2.42, 6.97, 10.22], "O98": [2.97, 1.01, 7.41], "O99": [10.59, 8.36, 3.97], "O100": [6.93, 7.13, 8.39], "O101": [4.07, 3.22, 3.41], "O102": [6.63, 4.62, 2.85], "O103": [9.42, 8.35, 9.58], "O104": [2.73, 3.87, 6.07], "O105": [8.53, 7.49, 2.48], "O106": [5.53, 7.31, 6.51], "O107": [9.89, 0.71, 8.28], "O109": [10.96, 3.78, 1.42], "O111": [4.85, 8.92, 4.53], "C112": [3.51, 4.81, 11.67]}}, {"charge": "0", "unpaired_electrons": 1, "carriers": "on or beside the defect", "formation_energy_in_r2scan_ev": 8.72, "bonds_of_the_added_C": "O at 1.33, O at 1.39, O at 1.40 Å", "atoms_with_most_spin": [{"atom": "C112", "spin": 0.65}], "unpaired_electrons_tried_in_either_method": [1], "starts": {"HSE06": 2, "r²SCAN": 20}, "largest_force_ev_per_angstrom": 0.019, "relaxed_positions_of_atoms_that_moved_over_0.15_angstrom": {"Al2": [1.56, 8.15, 5.3], "Al5": [3.87, 0.89, 1.16], "Al8": [5.49, 1.16, 7.14], "Al9": [9.61, 4.56, 0.3], "Al10": [4.91, 4.75, 3.18], "Al11": [7.77, 7.49, 9.83], "Al12": [8.86, 1.57, 7.05], "Al14": [5.66, 8.43, 8.18], "Al15": [3.45, 0.89, 9.16], "Al16": [7.3, 6.77, 6.74], "Al17": [2.02, 2.52, 7.0], "Al18": [4.31, 10.05, 5.88], "Al19": [3.69, 9.64, 3.37], "Al21": [7.02, 5.01, 10.54], "Al23": [1.41, 4.94, 5.5], "Al24": [7.48, 3.19, 2.29], "Al26": [9.42, 9.51, 5.12], "Al27": [4.98, 1.62, 3.79], "Hf29": [3.24, 8.74, -0.16], "Hf33": [10.17, 4.72, 8.27], "Hf36": [2.2, 3.69, 2.43], "Hf37": [4.67, 4.83, 6.53], "Hf38": [2.61, 7.14, 8.17], "Hf39": [10.06, 8.0, 7.58], "Hf40": [1.38, 2.55, 10.56], "O42": [7.97, 4.01, 0.78], "O43": [1.67, 0.43, 9.49], "O44": [6.03, 7.09, 2.93], "O46": [3.75, 5.58, 8.02], "O47": [8.93, 2.26, 2.64], "O48": [4.45, 7.85, 0.94], "O49": [1.18, 3.13, 8.4], "O51": [6.69, 9.05, 9.63], "O53": [7.18, 1.56, 7.45], "O54": [7.35, 6.49, 4.96], "O55": [10.11, 6.17, 0.75], "O56": [0.79, 1.36, 6.24], "O57": [4.66, 4.5, 11.08], "O58": [1.02, 8.51, 8.57], "O59": [2.54, 2.0, 1.27], "O60": [0.26, 8.98, 6.26], "O61": [5.18, 3.02, 7.14], "O62": [5.38, 1.79, 0.54], "O63": [3.11, 10.78, 4.69], "O64": [8.07, 2.97, 5.0], "O65": [6.82, 4.88, 6.77], "O66": [4.42, 0.36, 2.71], "O67": [4.6, 5.66, 4.65], "O70": [2.4, 4.38, 0.37], "O72": [2.78, 8.94, 6.58], "O74": [4.02, 8.42, 8.94], "O75": [5.48, 9.91, 7.25], "O76": [9.8, 9.68, 1.25], "O77": [7.99, 0.87, 10.48], "O78": [5.01, 0.99, 5.41], "O79": [3.72, 5.19, 1.94], "O80": [6.91, 6.64, 0.14], "O81": [4.35, 10.49, 10.75], "O83": [1.32, 5.15, 3.75], "O84": [10.24, 3.72, 10.02], "O87": [5.23, 1.24, 9.02], "O88": [10.69, 4.61, 6.08], "O90": [10.83, 1.46, 0.5], "O91": [6.59, 1.93, 3.18], "O92": [1.56, 6.59, 6.22], "O94": [8.94, 0.71, 5.53], "O95": [8.54, 8.54, 6.38], "O96": [2.38, 6.98, 10.19], "O98": [2.98, 1.01, 7.41], "O99": [10.59, 8.35, 3.98], "O100": [6.88, 7.09, 8.4], "O101": [4.09, 3.16, 3.43], "O102": [6.63, 4.63, 2.89], "O103": [9.39, 8.3, 9.58], "O104": [2.71, 3.86, 6.06], "O105": [8.55, 7.5, 2.49], "O106": [5.5, 7.27, 6.51], "O107": [9.88, 0.72, 8.27], "O109": [10.97, 3.82, 1.38], "O110": [9.14, 5.28, 3.59], "O111": [4.82, 8.89, 4.55], "C112": [3.55, 5.02, 11.6]}}, {"charge": "−1", "unpaired_electrons": 0, "carriers": "on or beside the defect", "lowest_of_the_charges_tried_at_fermi_levels": "above 3.89 eV", "formation_energy_in_r2scan_ev": 10.7, "correction_included_in_hse06_ev": 0.11, "bonds_of_the_added_C": "O at 1.28, O at 1.31, Al at 2.08 Å", "unpaired_electrons_tried_in_either_method": [0, 2], "starts": {"HSE06": 1, "r²SCAN": 26}, "largest_force_ev_per_angstrom": 0.046, "relaxed_positions_of_atoms_that_moved_over_0.15_angstrom": {"Al1": [8.14, 1.43, 4.09], "Al2": [1.96, 8.23, 5.26], "Al4": [7.59, 6.24, 3.4], "Al5": [3.69, 0.86, 1.2], "Al6": [1.03, 0.62, 4.66], "Al7": [4.78, 3.36, 10.83], "Al8": [5.47, 1.09, 7.06], "Al9": [9.85, 4.5, 0.54], "Al10": [5.13, 4.78, 2.81], "Al11": [7.73, 7.38, 9.8], "Al12": [8.75, 1.7, 6.93], "Al13": [6.72, 3.31, 7.98], "Al14": [5.84, 9.05, 8.49], "Al15": [3.52, 0.9, 9.18], "Al16": [6.87, 6.56, 6.84], "Al17": [2.02, 2.49, 6.99], "Al18": [4.44, 9.93, 5.72], "Al19": [3.73, 9.53, 3.25], "Al21": [7.05, 4.93, 10.82], "Al22": [5.31, 7.04, 4.64], "Al24": [7.4, 3.27, 2.27], "Al26": [9.81, 9.65, 4.86], "Al27": [5.0, 1.61, 3.71], "Hf29": [3.25, 8.75, -0.19], "Hf30": [6.57, 10.79, 10.87], "Hf35": [10.5, 6.66, 2.71], "Hf36": [2.18, 3.52, 2.81], "Hf37": [4.48, 4.68, 6.42], "Hf38": [2.94, 7.23, 7.97], "Hf39": [9.95, 7.83, 7.66], "Hf40": [1.43, 2.47, 10.42], "O42": [8.26, 4.03, 0.9], "O43": [1.7, 0.48, 9.49], "O44": [5.92, 6.71, 2.8], "O45": [2.43, 8.32, 3.59], "O46": [3.49, 5.37, 7.95], "O47": [8.93, 2.36, 2.76], "O48": [4.41, 7.95, 1.05], "O49": [1.14, 3.06, 8.39], "O50": [11.06, 6.38, 8.71], "O51": [6.83, 9.03, 9.98], "O52": [6.86, 9.33, 1.43], "O53": [7.1, 1.56, 7.51], "O54": [7.12, 6.7, 5.07], "O56": [0.81, 1.39, 6.27], "O57": [5.8, 4.22, 12.23], "O58": [1.04, 8.4, 8.11], "O59": [2.5, 2.14, 1.25], "O60": [0.85, 9.55, 5.61], "O61": [5.05, 2.91, 7.26], "O62": [5.24, 1.75, 0.63], "O63": [3.12, 10.59, 4.63], "O64": [8.21, 2.82, 5.33], "O65": [6.64, 4.77, 6.83], "O66": [4.4, 0.32, 2.69], "O67": [4.5, 5.44, 4.43], "O68": [1.15, 2.18, 3.75], "O70": [2.16, 4.49, 0.05], "O71": [8.55, 10.18, 3.65], "O72": [3.08, 8.88, 6.56], "O73": [6.16, 3.82, 9.68], "O74": [4.17, 8.6, 8.97], "O75": [5.73, 9.77, 6.92], "O77": [7.91, 0.98, 10.56], "O78": [4.96, 1.01, 5.33], "O79": [3.47, 5.04, 1.7], "O80": [6.81, 6.62, 0.11], "O81": [4.31, 10.5, 10.81], "O82": [8.64, 3.39, 7.73], "O84": [10.34, 3.84, 10.14], "O86": [8.8, 6.15, 7.13], "O87": [5.24, 0.55, 8.88], "O88": [10.58, 4.69, 6.19], "O90": [10.76, 1.51, 0.48], "O91": [6.63, 1.93, 3.22], "O92": [1.69, 6.66, 6.1], "O94": [8.99, 0.68, 5.52], "O95": [9.24, 8.61, 6.11], "O96": [2.45, 7.08, 9.97], "O97": [2.81, 9.93, 1.66], "O98": [3.0, 1.0, 7.43], "O99": [10.6, 8.43, 3.63], "O100": [6.91, 7.58, 8.2], "O101": [4.16, 3.14, 3.31], "O102": [6.94, 4.55, 3.44], "O103": [9.4, 8.26, 9.6], "O104": [2.58, 3.79, 5.93], "O106": [5.03, 6.8, 6.48], "O107": [9.88, 0.73, 8.25], "O109": [10.99, 3.86, 1.7], "O110": [9.23, 5.53, 3.88], "O111": [4.88, 8.72, 4.41], "C112": [3.26, 4.6, 11.53]}}]}